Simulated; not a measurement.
{"formula": "Cu2CdSiSe3S", "space_group": "Cm", "property": "spin–orbit splittings at the band edges", "method": {"name": "r²SCAN with spin–orbit coupling", "program": "dft", "known_error": "In our tests on 11 semiconductors with no atom heavier than tellurium, r²SCAN's split-off energies were typically 5% under the measured ones (in Carrier and Wei, arXiv:cond-mat/0403409), while its gaps are usually too narrow, and its spin splittings have had only one test against measurement (Sakano et al., arXiv:1205.3005)."}, "notes": ["The bands, and so the gap, were made self-consistent with spin–orbit coupling, with no atom moved.", "Coordinates of k are in the reciprocal axes of the conventional cell.", "The remaining notes are on the crystal's structure and ground state.", "r²SCAN puts Cu's and Ag's filled d levels too high, so such a compound's gap is typically 0.6 to 1.1 eV too narrow, and can close."], "caution": "Some of these results are doubtful; see the notes after them.", "values": {"r²SCAN_gap_without_the_coupling_eV": 0.92, "r²SCAN_gap_with_the_coupling_eV": 0.89, "valence_top_at": "near k = (0, 0.01, 0)", "conduction_bottom_at": "near k = (0, 0.01, 0)", "valence_split_off_energy_eV": 0.074, "valence_spin_splitting_meV": 1, "valence_spin_splitting_coefficient_α_eV_Å": 0.09, "conduction_spin_splitting_meV": 2, "conduction_spin_splitting_coefficient_α_eV_Å": 0.19}, "structure": {"cell": {"a": 7.997, "b": 8.022, "c": 6.658, "beta": 126.3}, "sites": [["Cu", "4b", 0, 0.2357, 0], ["Cd", "2a", 0.4883, 0, 0.4791], ["Si", "2a", 0.9994, 0, 0.4805], ["Se", "2a", 0.6422, 0, 0.2172], ["Se", "4b", 0.1273, 0.2235, 0.7484], ["S", "2a", 0.0897, 0, 0.2321]], "relaxed_in": "r²SCAN", "starting_structure": "a calculated one from the Open Quantum Materials Database"}, "ground_state": {"method": "r²SCAN", "program": "dft", "energy_above_hull_meV_per_atom": 7, "magnetic_order": "none"}, "notes_on_the_results": {"notes": ["r²SCAN's gap with the coupling, 0.89 eV, is well under HSE06's with spin–orbit coupling, 1.65, which can make the spin splittings many times too large.", "Without the coupling, the valence edge at Γ has three levels within 95 meV. With it, the second pair of levels there lies 36 meV lower than the first, and the third 133 meV lower. That fits one threefold level which the crystal field has split, with a split-off energy of 74 meV, though the levels' orbitals weren't examined.", "Without the coupling, the conduction edge isn't a threefold level that lies clear of the other bands, so it gets no split-off energy.", "Spins at the valence edge: the band's two branches lie within 1 meV of each other. Near Γ they part by 2αk, with a linear coefficient α of 0.09 eV Å roughly across [1 0 1] and next to nothing along it. The spins circle round the point at right angles to k, in Rashba's pattern. Their component along any one axis makes up at most 84% of their squared length, with each direction of k weighted by its splitting squared. But the spin–orbit field that splits the branches keeps less to one axis than the spins do, since they follow it more fully along some axes than along others. The field's share, which is the largest α² over the sum of α² along α's three principal axes, is 58%, and counts as the overall share.", "Spins at the conduction edge: the band's two branches lie 1.6 meV apart. The edge lies 0.004 Å⁻¹ from Γ, where time reversal makes them meet, and under 1 meV lower than the band there. Near Γ they part by 2αk, with a linear coefficient α of 0.19 eV Å along [0 1 0] and next to nothing across it. The spins keep mostly to one axis, along [1 0 0]. Their component along it makes up 95% of their squared length, with each direction of k weighted by its splitting squared."]}, "run_times": {"this_property": ["r²SCAN+SOC single point with band energies (8 atoms, 100 k-points, with a search for the band edges): 3.5 min on 16 vCPUs (AMD EPYC)."]}}